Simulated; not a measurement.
{"formula": "RbNa2AlF6", "space_group": "P2_1/c", "property": "refractive index and optical absorption", "method": {"name": "r²SCAN by independent particles, moved to HSE06's gap, without excitons, local fields, phonons or spin–orbit coupling", "program": "dft", "known_error": "In our tests on 54 crystals with direct gaps over 1.2 eV, it missed the refractive index measured below the gap by 3% on average, while Abbe numbers were about a quarter too high, and absorption near the edge was often only half the measured."}, "notes": ["The onsets rest on HSE06's gap, which is too narrow in such halides, and leave out excitons, which lower a real edge and so take back part of that error. In our tests on five, that gap lay from 1.5 eV under the measured edge of absorption to 0.3 above it.", "The remaining notes are on the crystal's structure and ground state.", "The gap of a halide in r²SCAN is typically 25 to 35% too narrow, by our tests."], "values": {"refractive_index_at_long_wavelengths": 1.37, "electronic_permittivity": 1.86, "refractive_index_at_589_nm": 1.37, "birefringence_at_long_wavelengths": 0.002, "birefringence_at_589_nm": 0.002, "abbe_number": 120, "onset_of_direct_absorption_at_1_per_μm_eV": 9.08, "onset_above_band_gap_eV": 0.39, "onset_of_direct_absorption_at_10_per_μm_eV": 9.64, "direct_absorption_at_589_nm_per_μm": 0, "efficiency_of_an_ideal_solar_cell_0.5_μm_thick_by_direct_absorption_percent": 0.0}, "structure": {"cell": {"a": 5.777, "b": 5.788, "c": 10.024, "beta": 124.21}, "sites": [["Rb", "2a", 0, 0, 0], ["Na", "4e", 0.287, 0.0781, 0.7785], ["Al", "2d", 0.5, 0, 0.5], ["F", "4e", 0.1482, 0.0427, 0.3179], ["F", "4e", 0.3621, 0.6191, 0.1099], ["F", "4e", 0.4779, 0.212, 0.0589]], "relaxed_in": "r²SCAN", "starting_structure": "a calculated one from the Alexandria database"}, "ground_state": {"method": "r²SCAN", "program": "dft", "energy_above_hull_meV_per_atom": 70, "magnetic_order": "none"}, "notes_on_the_results": {"notes": ["Every transition is moved up by 1.36 eV, which makes the least direct gap 8.76 eV, as in HSE06. The band gap in HSE06 is 8.69 eV, and without phonons nothing is absorbed between the two.", "The transition across r²SCAN's least direct gap, at Γ, is forbidden or nearly so: its Kane energy 2|p|²/m is under 0.01 eV. The first transition at that point whose mean Kane energy is 1 eV or more lies 0.30 eV higher.", "Direct absorption that is under 1 per μm, but can still matter in a thick piece, begins at the least direct gap of 8.76 eV.", "Some polarisation reaches 1 per μm at 9.04 eV, and at 9.18 eV all of them do, a spread of 0.14 eV. The first polarisation lies at 8° from c and the last nearly perpendicular to the bc plane, 87° apart.", "Up to 16 eV, the mean ε₂, smoothed by 0.1 eV, has peaks of 1.1 at 12.4 eV and 1.2 at 14.2 eV."]}, "run_times": {"this_property": ["HSE06 single point with band energies (20 atoms, 24 k-points, bands at 5 k-points): 20 s on 16 vCPUs (Intel Xeon).", "r²SCAN single point with independent-particle optics (20 atoms, 75 k-points, 140 bands, k·p interpolation between the k-points): 2.2 min on 4 vCPUs (Intel Xeon).", "r²SCAN single point with independent-particle optics (20 atoms, 75 k-points, 1 k-point for the optics, 45 empty bands): 38 s on 4 vCPUs (Intel Xeon).", "Together these used 17 vCPU-minutes."]}}